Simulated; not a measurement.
{"material": "amorphous B₆₁H₃₁N₈ at 1.175 g/cm³", "nominal_atomic_percent": {"B": 61.0, "H": 31.0, "N": 8.0}, "how_its_cells_were_made": "Learned potentials (NEPs) cooled 6 melts of about 127 atoms (starting temperature 1700 to 2200 K) at 3.8 to 18 K/ps, at the stated density. Of several coolings of each, the amorphous one of lowest energy was annealed by the learned potential PET-MAD. The amorphous ones were 6 from NEP89. VASP, in r²SCAN+rVV10 without spin, then relaxed each glass's atoms at 0 K. Springs hindered gas molecules from forming while it was hot. The density is an input. So fast a quench leaves far more dangling bonds than a real film has, and the composition may really crystallise or unmix.", "cell": "Number 1 of 4. One cell's values scatter about the glass's.", "atoms_in_the_cell": {"B": 77, "H": 39, "N": 10}, "structure": {"method": "A learned potential's quench, last relaxed in r²SCAN+rVV10 by our DFT code.", "cubic_cell_side_angstrom": 11.266, "positions_angstrom": {"B": [[4.63, 10.22, 5.34], [6.68, 8.15, 5.95], [9.13, 5.7, 10.76], [6.19, 9.77, 5.85], [8.68, 4.07, 2.49], [7.93, 11.15, 1.51], [10.11, 7.74, 8.63], [9.08, 10.42, 10.26], [3.59, 5.7, 6.46], [0.4, 9.34, 5.48], [4.97, 8.71, 6.32], [0.04, 2.25, 5.79], [3.88, 3.15, 9.14], [8.74, 7.17, 9.78], [7.43, 5.31, 2.35], [10.34, 4.91, 2.16], [9.46, 8.06, 7.08], [11.09, 10.69, 6.49], [9.48, 11.03, 0.64], [8.12, 4.35, 10.65], [6.79, 7.74, 4.16], [2.13, 5.41, 4.37], [5.29, 7.4, 5.17], [8.45, 8.17, 8.52], [9.01, 6.3, 6.43], [9.26, 0.24, 4.37], [10.65, 0.79, 5.39], [5.14, 8.03, 3.52], [7.15, 9.62, 1.76], [3.12, 5.63, 1.95], [10.01, 9.33, 6.12], [8.31, 5.45, 9.21], [0.31, 9.85, 3.75], [7.73, 5.66, 7.51], [8.67, 5.07, 1.06], [4.29, 5.33, 9.06], [10.85, 6.78, 2.37], [9.89, 6.29, 1.04], [7.72, 7.43, 7.08], [8.1, 6.72, 1.57], [9.72, 4.42, 3.85], [6.58, 10.73, 0.47], [9.72, 9.37, 0.25], [10.74, 5.8, 3.78], [9.31, 7.69, 2.22], [8.04, 4.91, 3.92], [7.91, 1.01, 3.75], [0.31, 7.12, 9.6], [10.62, 6.44, 10.72], [4.05, 8.61, 4.79], [6.76, 9.03, 0.13], [4.71, 9.76, 3.6], [7.29, 6.84, 8.71], [10.32, 8.82, 4.47], [1.94, 3.46, 8.64], [10.08, 6.05, 9.12], [9.22, 5.95, 4.72], [9.38, 11.01, 6.1], [7.28, 10.19, 10.16], [6.38, 9.23, 3.22], [2.19, 5.89, 8.37], [8.01, 6.72, 3.51], [8.22, 8.49, 0.99], [10.47, 6.57, 7.37], [9.05, 9.78, 1.89], [9.87, 10.13, 3.39], [7.36, 9.32, 4.75], [6.12, 10.53, 4.35], [9.91, 7.32, 3.81], [10.93, 0.26, 3.7], [8.36, 8.8, 10.52], [0.79, 11.01, 5.0], [1.46, 4.35, 6.56], [9.42, 5.17, 7.77], [8.94, 9.84, 4.84], [8.0, 0.31, 11.06], [3.9, 5.76, 10.7]], "H": [[6.52, 0.43, 4.12], [7.23, 4.39, 4.63], [10.78, 8.85, 0.21], [4.76, 5.37, 4.74], [11.05, 8.4, 9.2], [6.94, 4.4, 10.84], [0.28, 10.9, 7.58], [9.77, 4.04, 7.63], [0.28, 6.51, 6.9], [4.73, 7.34, 2.63], [10.13, 3.43, 4.35], [6.29, 5.09, 2.09], [0.02, 1.04, 2.88], [1.21, 8.58, 5.91], [1.08, 9.46, 2.93], [10.39, 0.5, 0.84], [4.5, 8.56, 7.4], [0.64, 5.63, 4.31], [7.92, 1.42, 10.68], [9.73, 10.67, 9.3], [5.88, 8.24, 11.23], [8.5, 2.94, 2.19], [6.69, 10.32, 9.14], [4.02, 10.29, 2.79], [0.64, 7.24, 2.08], [8.57, 0.11, 6.9], [7.36, 2.06, 3.79], [11.18, 4.21, 1.68], [8.69, 3.31, 10.5], [7.72, 0.84, 2.34], [1.89, 0.18, 5.04], [6.24, 7.02, 9.25], [2.23, 7.8, 9.09], [7.21, 7.01, 0.82], [2.9, 8.31, 4.8], [6.94, 4.85, 7.12], [5.65, 5.52, 6.1], [5.51, 11.25, 0.53], [3.95, 11.06, 5.8]], "N": [[4.85, 5.91, 5.6], [3.59, 5.91, 7.88], [2.73, 5.47, 3.18], [3.53, 5.72, 0.67], [2.38, 5.24, 5.77], [1.48, 4.61, 8.05], [2.67, 2.52, 9.19], [4.84, 4.03, 9.06], [1.64, 6.97, 9.09], [0.77, 3.28, 6.07]]}}, "density": {"method": "It's an input.", "g_per_cm3": 1.17}, "pressure": {"method": "The static pressure at that density, in r²SCAN+rVV10 by our DFT code.", "known_error": "It was within 1.5 GPa of VASP's in 19 films. It depends on the quench, and isn't a prediction of a deposited film's stress.", "gpa": -1.0}, "thermal_conductivity": {"method": "Calculated by the harmonic theory of Allen and Feldman, in r²SCAN+rVV10 without spin, by our plane-wave PAW DFT code. That relaxed the cell's atoms again at its volume, to 0.003 eV/Å, and found its force constants by perturbation theory, at 500 eV and the k-point (¼, ¼, ¼). They were interpolated to 4×4×4 wavevectors. The long-ranged forces of the Born charges are left out in this cell, and the levels there are smeared by 0.05 eV. A mode's diffusivity sums its couplings to the others by the heat flux, and we gave that sum's delta function a Gaussian's standard deviation of 2 meV, which is four spacings of the lower half of the modes. The modes have Bose–Einstein statistics, and the structure is frozen at every temperature. Anharmonicity, the long free paths of sound waves, any electrons' heat and a film's interfaces are left out.", "known_error": "It failed its check, and can read far too low. For 17 films of silicon nitride, silicon and carbon at room temperature, it gave a median 0.7 of the measured value, and 0.4 to 1.0 for eight in ten. It told them apart no better than one constant does. Hydrogenated silicon came out at a third of the measured value, and a bulk diamond-like carbon at under a tenth. Three carbon films read 0.8 to 1.5 at room temperature, and 0.4 to 0.9 at 100 K.", "cautions": ["Some of these results are doubtful; see the notes after them."], "at_300_k_w_per_m_k": 0.335, "along_x_y_and_z_at_300_k_w_per_m_k": [0.212, 0.209, 0.585], "by_temperature_w_per_m_k": {"100 K": 0.146, "150 K": 0.2, "200 K": 0.25, "250 K": 0.296, "300 K": 0.335, "400 K": 0.394, "500 K": 0.433, "600 K": 0.458}, "notes_on_the_results": {"cautions": ["In this cell, halving or doubling the Gaussian changes the value at 300 K by 12%.", "In this cell, halving or doubling the Gaussian changes the value at 100 K by 12%.", "Its response to a field was very uneven, or off by over 10% by the program's estimate, so it was run again without the field."]}}, "notes_on_the_results": {"remarks": ["At this density 1 of the 6 melts ended with a large hole, or with no network that runs through the cell in all three directions, and is left out.", "One melt gave no relaxation. The relaxation stalled.", "The cells that count have small voids, as 3% of their volume lies over 2.5 Å from any atom."]}, "run_times": ["r²SCAN+rVV10 relaxation, perturbation theory with a field and Allen–Feldman sums in our DFT code (126 atoms): 722 s on 16 vCPUs (AMD EPYC).", "r²SCAN+rVV10 relaxation, perturbation theory and Allen–Feldman sums in our DFT code (126 atoms): 573 s on 16 vCPUs (AMD EPYC)."]}